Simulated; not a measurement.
{"formula": "K3Tl2Br5", "space_group": "C2/m", "property": "relaxed structure and formation energy", "method": {"name": "r²SCAN+rVV10", "program": "our DFT code"}, "notes": ["A learned potential took the relaxation's first steps, and DFT finished it. No distortion of lower symmetry was looked for, except any that an order of spins or orbitals brings, so the crystal may be unstable against one.", "The values with spin–orbit coupling rest on a further run, with no atom moved. All the others leave it out. In our tests on six compounds, our DFT code and VASP differed by 0.01 eV per atom on average in the coupling's effect on the formation energy.", "The hull is built from a list of measured and predicted phases of these elements, in the same method. Most of those were relaxed by a learned potential and then loosely by DFT, which in a few left the potential's cell as it was.", "Without spin–orbit coupling, which lowers free atoms of Tl, Pb, Bi and Po, the cohesive energy is too high.", "A label such as K1 counts that element's sites, in the structure's order.", "The formation energy is relative to bcc K, hcp Tl and solid Br₂.", "Our list of phases has no other structure of this formula, so none was compared.", "Without spin–orbit coupling, the gap in r²SCAN+rVV10 of a halide of Tl or Pb is typically about 10% too narrow.", "With spin–orbit coupling a gap in r²SCAN+rVV10 is usually too narrow, so it needn't be nearer the real one than the gap without."], "structure": {"cell": {"a": 16.847, "b": 4.384, "c": 12.073, "beta": 126.97}, "sites": [["K", "2a", 0, 0, 0], ["K", "4i", 0.3887, 0, 0.6275], ["Tl", "4i", 0.1708, 0, 0.7703], ["Br", "2d", 0, 0.5, 0.5], ["Br", "4i", 0.2089, 0, 0.3005], ["Br", "4i", 0.3952, 0, 0.0795]], "relaxed_in": "r²SCAN+rVV10", "before_relaxation": {"source": "a calculated one from the Alexandria database", "space_group": "C2/m", "cell": {"a": 17.024, "b": 4.563, "c": 12.257, "beta": 126.54}, "sites": [["K", "2a", 0, 0, 0], ["K", "4i", 0.3877, 0, 0.6268], ["Tl", "4i", 0.1722, 0, 0.7714], ["Br", "2d", 0, 0.5, 0.5], ["Br", "4i", 0.2069, 0, 0.3011], ["Br", "4i", 0.3957, 0, 0.0818]]}}, "values": {"formation_energy_eV_per_atom": -1.498, "energy_above_hull_meV_per_atom": 72, "cohesive_energy_eV_per_atom": 2.99, "band_gap_eV": 3.92, "gap_is_direct": true, "least_direct_gap_eV": 3.92, "density_g_per_cm3": 4.31, "volume_Å3_per_atom": 35.62, "magnetic_order": "none", "formation_energy_with_spin_orbit_eV_per_atom": -1.46, "band_gap_with_spin_orbit_eV": 3.62, "least_direct_gap_with_spin_orbit_eV": 3.62, "dimensions_of_bonding": 3, "is_polar": false, "nearest_neighbours_Å": {"K–Br": 3.06, "Tl–Br": 3.35}, "neighbours": {"K1": "6 Br (2 at 3.19 and 4 at 3.30 Å) [KBr₆ octahedron, angles 83 to 97°]", "K2": "5 Br at 3.06 to 3.22 Å", "Tl": "7 Br at 3.35 to 3.53 Å", "Br1": "2 K at 3.06 Å (180° apart) and 4 Tl at 3.53 Å", "Br2": "4 K (2 at 3.16, 1 at 3.19 and 1 at 3.22 Å) and 2 Tl at 3.42 Å", "Br3": "3 K (1 at 3.21 and 2 at 3.30 Å) and 3 Tl (1 at 3.35 and 2 at 3.43 Å)"}, "lowest_mixture_of_other_formulas": [{"formula": "KBr", "space_group": "Fm-3m", "share_of_atoms": 0.6, "formation_energy_eV_per_atom": -1.979, "structure_is_from": "the Materials Project"}, {"formula": "TlBr", "space_group": "Pm-3m", "share_of_atoms": 0.4, "formation_energy_eV_per_atom": -0.954, "structure_is_from": "the Materials Project"}], "energy_above_that_mixture_meV_per_atom": 72}, "notes_on_the_results": {"notes": ["Through its 7 Br, Tl shares faces with 2 Tl, edges with 3 Tl, and corners with 2 Tl. That count leaves out K.", "No moments survive from a start with parallel spins.", "The band gap is direct, at the zone-boundary point k = (1, 0, 0). Here k is in the reciprocal axes of the conventional cell."], "on_the_method": {"known_error": "On compounds with a large volume per atom in our tests, it missed measured formation enthalpies by 0.06 eV per atom and volumes by 1.7% on average. Its competing phases and elements may have used any of our builds. Put on one zero, their energies agreed within 0.13 meV per atom in nine of ten, but about one magnetic run in fifty ended in another state."}}, "run_times": {"relaxation_and_ground_state": ["The learned potential PET-MAD, first guess at the structure, which DFT may not use (10 atoms): 10 s on 4 vCPUs (AMD EPYC).", "Our DFT code, r²SCAN+rVV10 single point, 2 runs (10 atoms): 4 s (20 k-points) and 7 s (30 k-points, spin-polarised) on 4 vCPUs (AMD EPYC).", "Our DFT code, r²SCAN+rVV10 relaxation, 2 runs (10 atoms): 5 s (30 k-points, 6 steps) and 13 s (120 k-points, 2 steps) on 16 vCPUs.", "Our DFT code, r²SCAN+rVV10 single point with band energies (10 atoms, 36 k-points, bands at 64 k-points): 4 s on 16 vCPUs (AMD EPYC).", "Our DFT code, r²SCAN+rVV10 single point with band energies (10 atoms, 36 k-points, bands at 5 k-points): 4 s on 4 vCPUs (AMD EPYC).", "Our DFT code, r²SCAN+rVV10+SOC single point with band energies, 2 runs (10 atoms, 20 k-points): 4 s (bands at 8 k-points) and 6 s (with a search for the band edges over many further k-points) on 16 vCPUs (AMD EPYC).", "Together these used 10 vCPU-minutes."]}}